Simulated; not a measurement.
{"formula": "C16H11CdIN2O", "space_group": "P-1", "property": "spin–orbit splittings at the band edges", "method": {"name": "r²SCAN with spin–orbit coupling", "program": "dft", "known_error": "In our tests on 11 semiconductors with no atom heavier than tellurium, r²SCAN's split-off energies were typically 5% under the measured ones (in Carrier and Wei, arXiv:cond-mat/0403409), while its gaps are usually too narrow, and its spin splittings have had only one test against measurement (Sakano et al., arXiv:1205.3005)."}, "notes": ["The bands, and so the gap, were made self-consistent with spin–orbit coupling, with no atom moved.", "The crystal has an inversion, which with time reversal keeps every level twofold, so no band's spins are split.", "Coordinates of k are in the reciprocal axes of the conventional cell.", "The remaining notes are on the crystal's structure and ground state.", "The gap in r²SCAN+rVV10 is typically 20 to 30% too narrow, by our tests."], "structure": {"cell": {"a": 8.531, "b": 9.004, "c": 10.183, "alpha": 78.18, "beta": 77.79, "gamma": 76.69}, "sites": [["N", "2i", 0.0698, 0.1855, 0.231], ["N", "2i", 0.2849, 0.7044, 0.8392], ["H", "2i", 0.0077, 0.1056, 0.0765], ["H", "2i", 0.092, 0.826, 0.1739], ["H", "2i", 0.1401, 0.2451, 0.3919], ["H", "2i", 0.2035, 0.7583, 0.387], ["H", "2i", 0.2563, 0.4483, 0.2716], ["H", "2i", 0.2504, 0.7341, 0.5907], ["H", "2i", 0.2817, 0.0737, 0.5559], ["H", "2i", 0.4122, 0.0706, 0.096], ["H", "2i", 0.4103, 0.237, 0.8611], ["H", "2i", 0.4708, 0.5665, 0.3132], ["H", "2i", 0.4864, 0.9898, 0.6848], ["Cd", "2i", 0.0852, 0.5688, 0.8281], ["C", "2i", 0.0591, 0.0709, 0.1695], ["C", "2i", 0.1057, 0.9165, 0.2235], ["C", "2i", 0.1345, 0.1492, 0.3443], ["C", "2i", 0.1691, 0.8789, 0.3433], ["C", "2i", 0.189, -0.0031, 0.4051], ["C", "2i", 0.2563, 0.5658, 0.0667], ["C", "2i", 0.2581, 0.9713, 0.5285], ["C", "2i", 0.2831, 0.8352, 0.6126], ["C", "2i", 0.3101, 0.5305, 0.1914], ["C", "2i", 0.3303, 0.6757, 0.9627], ["C", "2i", 0.34, 0.8126, 0.7415], ["C", "2i", 0.4309, 0.5994, 0.215], ["C", "2i", 0.4465, 0.7509, 0.9908], ["C", "2i", 0.4463, 0.9003, 0.7648], ["C", "2i", 0.4982, 0.7091, 0.1181], ["C", "2i", 0.4987, 0.133, 0.1134], ["O", "2i", 0.1425, 0.5054, 0.0405], ["I", "2i", 0.1874, 0.398, 0.6221]], "relaxed_in": "r²SCAN+rVV10", "starting_structure": "a measured one from the Crystallography Open Database"}, "values": {"r²SCAN_gap_without_the_coupling_eV": 1.77, "r²SCAN_gap_with_the_coupling_eV": 1.76, "valence_top_at": "near k = (−0.36, 0.29, 0.07)", "conduction_bottom_at": "zone-boundary point k = (0, 0.5, 0)", "valence_spin_splitting_meV": 0, "valence_spin_splitting_coefficient_α_eV_Å": 0, "conduction_spin_splitting_meV": 0, "conduction_spin_splitting_coefficient_α_eV_Å": 0}, "ground_state": {"method": "r²SCAN+rVV10", "program": "dft", "energy_above_hull_meV_per_atom": 195, "magnetic_order": "none"}, "notes_on_the_results": {"notes": ["Without the coupling, neither edge is a threefold level that lies clear of the other bands, so no split-off energy is given.", "The remaining notes are on the crystal's structure and ground state.", "Its volume ends 5% smaller than in the measured structure from which it began. The calculation leaves out thermal and zero-point expansion."]}, "run_times": {"this_property": ["r²SCAN single point, 2 runs (64 atoms): 10 s (18 k-points) and 29 s (60 k-points) on 16 vCPUs (AMD EPYC).", "r²SCAN single point with band energies, 2 runs (64 atoms, 18 k-points): 27 s (bands at 45 k-points) and 28 s (bands at 68 k-points) on 16 vCPUs (AMD EPYC).", "r²SCAN+SOC single point with band energies (64 atoms, 18 k-points, with a search for the band edges over many further k-points): 44 s on 16 vCPUs (AMD EPYC).", "Together these used 37 vCPU-minutes."]}}